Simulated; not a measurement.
{"fragment": "Cu(P(CH3)3)(acac)", "formula": "CuPC8H16O2", "covered_by": "H*, 30 in the cell, or 16.4 a nm²", "abbreviations": {"acac": "acetylacetonate, C5H7O2"}, "face": "θ-CuAl₂(001)", "about": "Part of a network of reactions for the thermal atomic layer deposition of CuAl2 on itself. The slab was cut from the crystal at rev-vdW-DF2's lattice (a = 6.044, c = 4.870 Å), and is 7.1 Å thick, with its lowest 55% of atoms held and Al outermost. In rev-vdW-DF2 it had the lowest surface energy of 29 endings of 9 low-index faces that aren't polar, each in its smallest cell, at chemical potentials midway between those of the film's equilibria with its two neighbouring solids. In rev-vdW-DF2's tests of this slab with Cl, CO and an adatom, a finer k-mesh than the energies' moved an energy of adsorption by up to 0.07 eV (5.8%), a wider cell (where the site was the same) by 0.02 eV (1.8%), and more held layers by 0.10 eV (8.0%), where the percentages are of those energies' mean size. The film is taken to be this form of the crystal, though it may grow in another, or be amorphous.", "method": "Plane-wave PAW DFT in our DFT code. rev-vdW-DF2 made the structures and vibrations, from starts that learned potentials proposed, and r²SCAN+rVV10, optB88-vdW and RPBE are single points on those structures. optB88-vdW is close kin to rev-vdW-DF2, so their agreement shows little. RPBE has no dispersion, so it binds large fragments too weakly, to the slab and to each other. A star marks what is adsorbed. Energies are electronic, with no zero-point energy unless they say so. PET-MAD ran with D3 dispersion. The slab is Al80Cu30, with its lowest 60 atoms held, in a cell of 1.83 nm² by 27.5 Å, with a dipole correction. Its k-mesh is 2×2 shifted for structures and 3×3 for energies, which are extrapolated from a Gaussian smearing of 0.2 eV. Each energy had a search for lower electronic states. rev-vdW-DF2's also tested for a magnet, and the other methods have spin only where it found one. In a bond or a structure the slab's atoms are marked (s) and the layer's (l), and z is from the slab's highest atom under the layer alone. Atoms count as bonded within 1.22 times the sum of their covalent radii plus 0.1 Å, and hollows of different stacking aren't told apart. Wavenumbers are with the slab held still, so by the reduced mass the stretch of a bond to one of its atoms is too low, by up to about half where that atom is much the lighter. The layer is held still too, so the stretch of a heavy atom's bond to one of its light atoms can be several times too low. The layer's copies are spectators, and whatever the equation names is added to them. Every structure has that same count, which stay whole on the slab but are arranged anew, and its energy is taken against the layer alone, as its own search arranged it, which needn't be the lowest way. What is added can squeeze the spectators into the rest of a small cell, which can cost more than on a wide face at this coverage. Only a metal atom that is added, bare or in a complex, may bond to spectators, and not if one of its ligands is their like. Any other bond to one counts as another species, and so as another step. Whether such a layer would form, or last at a process's temperature, isn't tested here.", "the_layer_alone_in_rev-vdW-DF2": {"copies_by_their_bonds": {"H to 1 Al": 14, "H to 2 Al": 14, "H to 1 Al and 1 Cu": 2}, "copies_under_a_slab_atom": 4, "it_rebuilds_the_face": "It moves atoms of the slab by up to about 1.4 Å."}, "known_errors": ["Against 9 binding energies of H, O and small molecules on Ru, Rh and Ir, derived from measurements, the mean absolute error was 0.33 eV (29% of the mean size) in rev-vdW-DF2, 0.49 (43%) in r²SCAN+rVV10, 0.33 (29%) in optB88-vdW and 0.29 (25%) in RPBE. In rev-vdW-DF2, all of them were too strong. RPBE's error is mostly that of NH₃ and two alkanes, which it binds too weakly or not at all. In rev-vdW-DF2, 7 differences between them of over 0.2 eV (0.61 on average) were 25% off, and 100% had the right sign. So rev-vdW-DF2 missed our pass mark (0.2 eV and 25%, with differences under 50% off and 85% right in sign). Trends between faces are barely tested. No measured case had a halogen, a precursor or a large ligand, or was on Mo or a compound.", "In all 26 whole reactions that were checked against tabulated enthalpies (of metal halides, carbonyls and RuO₄), all four methods put the way from the gaseous precursor to the film too far uphill, by a mean 1.6 to 1.9 eV a molecule (47% to 57% of the mean size). Their spread doesn't show this error, and how it's shared among the steps is unknown.", "That check is of clean faces. Among spectators only two values were checked, water's binding among O on Ru and CO's barrier to burning among O on Rh (with 0.44 of a layer, against the measured 0.5), and the mean absolute error was 0.18 eV (20% of the mean size) in rev-vdW-DF2, 0.33 (37%) in r²SCAN+rVV10, 0.18 (21%) in optB88-vdW and 0.27 (30%) in RPBE. These are too few for a pass.", "A lower arrangement may exist. A fragment that is no step's reactant has seldom had such a start.", "Of 161 random states and tops on covered faces, a search twice as long from another seed found one lower by over 0.1 eV for 29 (18%), by 1.12 eV at most, and only a higher one for 25. It found one for 1 of the 2 that had none.", "In 14 random cases with no spin in the narrower cells, VASP's r²SCAN+rVV10 gave the saddles' heights over their two ends within 0.008 eV of this program's on average (1.0% of their mean size), and 0.04 eV at worst."], "search": "The learned potential PET-MAD relaxed 112 starts, and then 160 changes to the lowest. The starts brought the free molecule down onto the layer or into a hole in it, or took its poses from the clean face, so a lower form may lie behind a barrier. One more had DFT's state on the clean face, held while the spectators settled. Some were set aside, as it broke up (25 starts); one of the slab's atoms left its site (8 starts); two spectators came within bonding distance (3 starts). Another learned potential relaxed the lowest again. DFT relaxed 6 of the proposed structures.", "reaction": "Cu(P(CH3)3)(acac)(g) → Cu(P(CH3)3)(acac)*", "its_energy_eV": {"covered": {"rev-vdW-DF2": -2.05, "r²SCAN+rVV10": -2.81, "optB88-vdW": -2.12, "RPBE": 0.73, "range": "3.54 eV, 184% of their mean size (0.76 eV without RPBE)", "signs": "differ, but only by RPBE's"}, "clean": {"rev-vdW-DF2": -3.72, "r²SCAN+rVV10": -3.98, "optB88-vdW": -3.98, "RPBE": -1.76}}, "rise_from_the_clean_face_eV": {"rev-vdW-DF2": 1.67, "r²SCAN+rVV10": 1.16, "optB88-vdW": 1.86, "RPBE": 2.49, "range": "1.33 eV, 74% of their mean size (0.70 eV without RPBE)", "signs": "agree"}, "entrance": "PET-MAD pressed the molecule through the layer onto the slab and lifted it off in several ways, and DFT relaxed only the highest point of the lowest one or two, with the height of its centre held and springs that keep its bonds from stretching far, which can raise it. A point whose layer then moved by over 0.8 Å is passed over, so the easiest way in may be lower. It lay 3.6 Å from the slab, and at -0.68 eV against the free molecule in rev-vdW-DF2. So no clear barrier over the gas was seen, but the potential may hide one further in.", "in_rev-vdW-DF2": {"bonded": "Cu to 4 Al and 1 Cu; C to 1 Al; O to 2 Al; O to 1 Al; Cu to a spectator's H", "bonded_on_the_clean_face": "Cu to 3 Al; O to 1 Al; C to 1 Al; O to 2 Al", "bonds_to_the_slab_Å": {"Cu1–Cu(s)": [2.48], "Cu1–Al(s)": [2.52, 2.59, 2.71, 2.98], "C6–Al(s)": [2.06], "O7–Al(s)": [1.88, 1.9], "O15–Al(s)": [1.82]}, "own_bonds_Å": {"C2–C6": 1.52, "C6–O7": 1.55, "C6–C8": 1.48, "C8–C10": 1.34, "C10–C11": 1.49, "C10–O15": 1.37, "Cu1–P20": 2.25, "C16–P20": 1.83, "P20–C21": 1.83, "P20–C25": 1.83}, "bader_charge_e": -2.21, "bader_charges_e": {"Cu1": -0.05, "C2": 0.01, "C6": -0.23, "O7": -1.41, "C8": -0.03, "C10": 0.47, "C11": 0.02, "O15": -1.38, "C16": -0.56, "P20": 1.57, "C21": -0.55, "C25": -0.52}, "work_function_eV": {"the_layer_alone": 5.38, "with_it": 3.87}, "to_the_nearest_spectators_Å": ["Cu1–H(l) 1.69", "H13–H(l) 2.01", "H17–H(l) 2.04"], "structure_Å": "Cu1 0.00 0.00 0.42; C2 -2.40 4.92 1.86; H3 -3.21 5.37 1.27; H4 -2.85 4.23 2.59; H5 -1.92 5.75 2.40; C6 -1.36 4.19 1.02; O7 -2.15 3.06 0.30; C8 -0.30 3.69 1.93; H9 -0.24 4.18 2.90; C10 0.66 2.80 1.62; C11 1.82 2.44 2.49; H12 2.03 1.36 2.46; H13 2.74 2.95 2.14; H14 1.65 2.76 3.52; O15 0.57 2.17 0.41; C16 -2.52 0.34 2.85; H17 -3.32 0.09 2.14; H18 -2.83 0.03 3.86; H19 -2.36 1.43 2.83; P20 -0.97 -0.49 2.38; C21 -1.32 -2.28 2.56; H22 -1.67 -2.49 3.59; H23 -2.09 -2.60 1.85; H24 -0.40 -2.85 2.37; C25 0.10 -0.19 3.85; H26 1.08 -0.65 3.70; H27 0.23 0.89 3.99; H28 -0.38 -0.62 4.74; Cu(s) 0.09 0.25 -2.05; Al(s) -1.59 1.74 -0.92; Al(s) 1.56 2.02 -1.11; Al(s) -1.41 -1.45 -1.20; Al(s) 1.87 -1.07 -0.89; Al(s) -0.69 5.14 -0.67; Al(s) -3.55 3.73 -0.80; H(l) 1.58 -0.52 0.73; H(l) 3.55 3.43 0.37; H(l) -4.74 -0.37 0.75"}, "doubts": ["Some of these results are doubtful; see the notes after them."], "notes_on_the_results": {"doubts": ["Cu(P(CH3)3)(acac)*, with the layer, moves an atom of the slab by about 1.7 Å, so it doesn't simply lie on the face as that was cut.", "Cu(P(CH3)3)(acac)* is 0.26 eV higher in rev-vdW-DF2 in the lowest pose found with no bond past the usual limit.", "In rev-vdW-DF2 1 of 6 starts of Cu(P(CH3)3)(acac)* didn't stay as they were. The lowest of those became Cu(P(CH3)3)* + acac*, 0.14 eV above the given state, which may be short-lived.", "On PET-MAD 27 of 112 starts of Cu(P(CH3)3)(acac)* broke up, so it may split where it reaches the slab, as most of those starts put it in a ready hole in the layer. Its state is only the lowest that stayed whole."]}, "run_times": ["a search for a fragment's layers with the learned potential PET-MAD (153 atoms): 3,264 s on 16 vCPUs (AMD EPYC).", "anneals by molecular dynamics, and relaxations with a learned potential, and not DFT (140 atoms): 100 s on one shared H100.", "relaxations with a learned potential, and not DFT, 2 runs (140 to 168 atoms): 2 to 3 s each on one shared H100.", "rev-vdW-DF2 relaxation of a slab in our DFT code, 11 runs (140 to 168 atoms): 81 to 1,377 s each on 16 vCPUs (AMD EPYC, Intel Xeon).", "rev-vdW-DF2 single point on a slab in our DFT code, with a search for lower electronic states, 5 runs (140 to 168 atoms): 38 to 885 s each on 16 vCPUs (AMD EPYC, Intel Xeon).", "a search for a fragment's poses with the learned potential PET-MAD (138 atoms): 2,880 s on 16 vCPUs (AMD EPYC).", "a search for a fragment's poses among spectators with the learned potential PET-MAD (168 atoms): 4,765 s on 16 vCPUs (AMD EPYC).", "a search for spectators' places around a held fragment with the learned potential PET-MAD (168 atoms): 797 s on 16 vCPUs (Intel Xeon).", "r²SCAN+rVV10 single point on a slab in our DFT code, with a search for lower electronic states, 2 runs (140 to 168 atoms): 172 to 215 s each on 16 vCPUs (AMD EPYC).", "optB88-vdW single point on a slab in our DFT code, with a search for lower electronic states, 2 runs (140 to 168 atoms): 75 to 119 s each on 16 vCPUs (AMD EPYC, Intel Xeon).", "RPBE single point on a slab in our DFT code, with a search for lower electronic states, 2 runs (140 to 168 atoms): 55 to 83 s each on 16 vCPUs (AMD EPYC).", "rev-vdW-DF2 force constants of an adsorbate by finite differences in our DFT code, 5 runs (168 atoms): 764 to 1,012 s each on 16 vCPUs (AMD EPYC).", "rev-vdW-DF2 relaxation with a molecule's height held in our DFT code, with the learned potential PET-MAD choosing the steps, 2 runs (168 atoms): 772 to 1,277 s each on 16 vCPUs (Intel Xeon).", "rev-vdW-DF2 single point on a slab in our DFT code, with a search for lower electronic states (168 atoms): 257 s on 32 vCPUs (AMD EPYC).", "r²SCAN+rVV10 single point on a slab in our DFT code, with a search for lower electronic states (168 atoms): 266 s on 32 vCPUs (AMD EPYC).", "optB88-vdW single point on a slab in our DFT code, with a search for lower electronic states (168 atoms): 329 s on 32 vCPUs (AMD EPYC).", "RPBE single point on a slab in our DFT code, with a search for lower electronic states (168 atoms): 146 s on 32 vCPUs (AMD EPYC)."]}